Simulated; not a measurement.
{"formula": "C20H18N2O6", "space_group": "P-1", "property": "refractive index and optical absorption", "method": {"name": "r²SCAN+rVV10 by independent particles, moved to HSE06's gap, without excitons, local fields, phonons or spin–orbit coupling", "program": "dft", "known_error": "In our tests on three crystals of molecules or rare-gas atoms the refractive index was 6 to 9% too high, partly because their relaxed cells are denser than the measured ones."}, "notes": ["The onsets rest on HSE06's gap, which is too narrow in such crystals, and leave out excitons, which lower a real edge and so take back much of that error, or reverse it. In our two tests, that gap lay 0.3 and 0.4 eV above the measured edge of absorption.", "Coordinates of k are in the reciprocal axes of the conventional cell."], "caution": "Some of these results are doubtful; see the notes after them.", "values": {"refractive_index_at_long_wavelengths": 2.19, "electronic_permittivity": 4.87, "refractive_index_at_589_nm": 1.87, "refractive_index_at_589_nm_by_polarisation": {"at 16° from a": 1.1, "at 25° from b": 1.99, "at 38° from c": 2.52}, "birefringence_at_long_wavelengths": 0.685, "birefringence_at_589_nm": 1.42, "abbe_number": null, "onset_of_direct_absorption_at_1_per_μm_eV": 0.83, "onset_above_band_gap_eV": 0.1, "onset_of_direct_absorption_at_10_per_μm_eV": 0.91, "direct_absorption_at_589_nm_per_μm": 7.4, "efficiency_of_an_ideal_solar_cell_0.5_μm_thick_by_direct_absorption_percent": 15.5}, "structure": {"cell": {"a": 6.979, "b": 7.538, "c": 8.032, "alpha": 76.2, "beta": 83.35, "gamma": 84.87}, "sites": [["C", "2i", 0.0253, 0.1005, 0.1288], ["C", "2i", 0.0384, 0.0761, 0.8283], ["C", "2i", 0.0627, 0.172, 0.9536], ["C", "2i", 0.0945, 0.1921, 0.6597], ["C", "2i", 0.1398, 0.3485, 0.8629], ["C", "2i", 0.3211, 0.5611, 0.269], ["C", "2i", 0.3502, 0.7731, 0.4572], ["C", "2i", 0.4216, 0.8696, 0.1455], ["C", "2i", 0.4478, 0.833, 0.9803], ["C", "2i", 0.4765, 0.0404, 0.1607], ["H", "2i", 0.044, 0.1752, 0.2249], ["H", "2i", 0.2514, 0.4832, 0.3886], ["H", "2i", 0.2331, 0.5607, 0.1653], ["H", "2i", 0.2816, 0.6622, 0.5508], ["H", "2i", 0.2727, 0.9014, 0.4726], ["H", "2i", 0.4088, 0.7043, 0.9609], ["H", "2i", 0.4622, 0.4926, 0.2395], ["H", "2i", 0.4573, 0.0761, 0.2847], ["H", "2i", 0.5006, 0.7739, 0.4847], ["O", "2i", 0.1039, 0.1699, 0.5158], ["O", "2i", 0.1517, 0.3564, 0.6875], ["O", "2i", 0.1925, 0.4711, 0.9141], ["N", "2i", 0.3394, 0.7462, 0.2854]], "relaxed_in": "r²SCAN+rVV10", "starting_structure": "a measured one from the Crystallography Open Database"}, "ground_state": {"method": "r²SCAN+rVV10", "program": "dft", "energy_above_hull_meV_per_atom": 222, "magnetic_order": "none"}, "notes_on_the_results": {"notes": ["Every transition is moved up by 0.46 eV, which makes the least direct gap 0.83 eV, as in HSE06. The band gap in HSE06 is 0.73 eV, and without phonons nothing is absorbed between the two.", "The transition across r²SCAN+rVV10's least direct gap, at the zone-boundary point k = (0, 0, 0.5), is weak: its Kane energy 2|p|²/m is 0.13 eV, as a mean over polarisations. No transition at that point up to 3.0 eV higher has a mean Kane energy of 1 eV. But absorption is strong just above that gap, so the transition across the least direct gap doesn't describe the edge.", "Some polarisation reaches 1 per μm at 0.83 eV, and each has done so by 1.04 eV. But they don't all reach it at once until 2.48 eV.", "Up to 8 eV, the mean ε₂, smoothed by 0.1 eV, has 7 peaks, of which the lowest in energy and the most prominent are 5.2 at 0.9 eV, 3.5 at 2.6 eV, 3.6 at 4.5 eV and 2.6 at 6.5 eV.", "Light of 589 nm lies above the direct gap, so the index there is the real part of a complex one, which we haven't tested and which can change fast with the wavelength. The mean index rises by 0.1214 from 656 to 486 nm, for an Abbe number of 7.1, which doesn't count, since the crystal absorbs at or near those wavelengths.", "The mean indices, the absorption, its onsets and the efficiency are from n and k averaged over the three principal polarisations, whose permittivities are the eigenvalues of the complex tensor. The electronic permittivity is the mean of those eigenvalues in the static limit, and so needn't be the mean index squared. At 589 nm the three polarisations have indices of 1.11, 1.99 and 2.51, and coefficients 4πk/λ of 21, 0.13 and 0.73 per μm. The onsets that are given for single polarisations are for linear ones, which needn't be these. Where the polarisations differ much, a real film or powder can be far from their mean, depending on its grains' size and orientation. Strong transitions at lower photon energies push at least one polarisation's ε₁ near or below zero there. Local fields and those transitions' lifetimes would move and weaken that resonance, so the values at this wavelength are only rough.", "Sunlight (AM1.5G) offers 58.8 mA/cm² above the band gap of 0.73 eV, of which a film 500 nm thick on a mirror, with no reflection at its front, absorbs 38.0 by direct transitions. With only the radiative loss of a perfect absorber with that gap, a film's efficiency would be 15.5%. That is as uncertain as the absorption near the edge.", "The shift exceeds the gap that it corrects, so the strength of the absorption near the edge is uncertain. Local fields, which are strong in a molecule or a molecular ion, would lower the index most along its bonds, and can halve the birefringence, though they hardly changed a carbonate's.", "The remaining notes are on the crystal's structure and ground state.", "Its volume ends 9% smaller than in the measured structure from which it began. The calculation leaves out thermal and zero-point expansion.", "In r²SCAN+rVV10, a gap as narrow as this crystal's is often half the real one, or less."]}, "run_times": {"this_property": ["HSE06 single point with band energies, 2 runs (46 atoms, 48 k-points): 28 s (bands at 4 k-points) and 33 s (bands at 7 k-points) on 32 vCPUs (AMD EPYC).", "r²SCAN+rVV10 single point with independent-particle optics (46 atoms, 90 k-points, 176 bands, k·p interpolation between the k-points): 34 s on 16 vCPUs (AMD EPYC).", "r²SCAN+rVV10 single point with independent-particle optics (46 atoms, 90 k-points, 1 k-point for the optics, 51 empty bands): 34 s on 16 vCPUs (AMD EPYC).", "Together these used 51 vCPU-minutes."]}}